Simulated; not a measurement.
{"compound": "Mo(C5H5)(CF3)(CO)3", "formula": "C9H5F3MoO3", "g_per_mol": 314.1, "ligands_with_charges_guessed_from_their_bond_lengths": {"C5H5": "c1cc[cH-]c1, bound by 5 C", "CF3": "F[C-](F)F, bound by 1 C", "CO": "[C-]#[O+], bound by 1 C"}, "crystal": "The start is a measured structure (at 123 K, Hauser et al., 2015, doi:10.1039/C4CY01604A; COD 1518546). As it's used here, it's in P1 and is made of molecules, with 1 C9H5F3MoO3 in a primitive cell.", "method": "Plane-wave PAW DFT in VASP 6.6.1, at 520 eV, without spin–orbit coupling. rev-vdW-DF2 relaxed the crystal, with its cell and in its starting symmetry unless a mode at Γ proved clearly unstable, and the free molecule. r²SCAN-D4, r²SCAN+rVV10 and, in all but the dearest crystals, PBE0-D4 are single points on those structures. The compound is taken to stay this crystal and to evaporate whole: melting, other crystal forms, the loss of a ligand and decomposition weren't calculated, so a value doesn't show that it can be sublimed. Each molecule is in a cube that keeps it over 9 Å from its images, with a dipole correction. The crystal's k-mesh is 3×3×3 for its energies, in a primitive cell of 6.4×6.5×6.8 Å. PBE0's exact exchange is cut off at 7 Å in both phases. No larger or smaller molecule was tried in the vapour. Every method shares rev-vdW-DF2's harmonic vibrations. The crystal has no thermal expansion or disorder, which overstates the entropy of sublimation and the pressure. The gas is ideal, with one conformer and any mirror image. Above its melting point the real pressure is the liquid's, which is lower. The vibrations come from finite differences, of 0.015 Å in the gas and 0.015 Å in the crystal, in a cell of 105 atoms at one k-point, with Phonopy and no dipole–dipole correction. Imaginary modes count as real, and none as under 8 cm⁻¹. By our own approximation, each group that can turn has a weak further spring, so that its entropy tends to a free rotor's and doesn't grow without limit.", "known_errors": ["In a check against measurements, rev-vdW-DF2 met our marks for enthalpies and temperatures, but missed our mark for changes between like compounds. They're mostly halides, carbonyls, cyclopentadienyls and β-diketonates, with no amide or alkoxide. Some vibrations, single points and gases' shapes were redone after its first scores.", "On 69 measured crystals the enthalpy's mean error was 13% in rev-vdW-DF2, 13% in r²SCAN-D4, 19% in r²SCAN+rVV10 and 11% in PBE0-D4, with biases of +8%, +3%, +17% and +3%. Part of that is the measurements', as two of one compound differ by 13% on average, in the 39 that have several. In rev-vdW-DF2 the change between 92 like pairs was off by 14 kJ/mol (81% of its mean size), with the right sign in 40 of the 53 changes of 10 kJ/mol or more.", "On 29, the kelvins at which a measured pressure is reached were off by 8%, 12%, 8% and 12%, in that order of methods, and the pressures by a mean 1.0, 1.6, 1.0 and 1.7 powers of ten. For the 16 metal-organics, hypothetical packings included, log10 of the calculated pressure over the measured one averaged +1.2, +1.9, +0.1 and +2.4, and 9 M(acac)3's entropies of sublimation were 12 to 20% too high, which r²SCAN+rVV10's high enthalpies offset.", "Hypothetical packings were off by 24% in 25 enthalpies and 15% in 6 temperatures, in rev-vdW-DF2. The worst temperature, ZrBr4's, was off by -44%.", "A second DFT program, our DFT code, repeated 44 early crystals' static energies on the same structures. It differed by a mean 1.5% in r²SCAN+rVV10, but was always lower in rev-vdW-DF2: by 4 to 7% for compounds with carbon, and by up to 18% for halides.", "In small crystals, 680 eV (six tested) or finer grids (five) moved the static energies by 0.6% at most. Another 3 Å on the least vacuum and the mesh's least repeat (eleven) moved them by up to 0.3%, or 2% in SbI3. A larger cell for the vibrations moved six crystals' entropies by up to 1.6%, and their lowest optical modes by up to 7%, but in 39 whose first cell had forces of over 0.04 eV/Å it moved the entropy by up to 6%, and in 17 of those a low mode by 10 to 58%. ", "For a random 30 early molecules of over 35 atoms, a longer search of the gas's shapes, from another seed, gained at most 0.6 kJ/mol (0.3% of the static energy). "], "spin": {"net_unpaired_electrons": "0", "about": "No other spin of the crystal's own molecule was calculated."}, "sublimation": [{"change": "Mo(C5H5)(CF3)(CO)3, crystal → Mo(C5H5)(CF3)(CO)3, gas", "static_energy_kJ_per_mol": {"rev-vdW-DF2": 94.7, "r²SCAN-D4": 90.4, "r²SCAN+rVV10": 104.3, "PBE0-D4": 87.3, "range": "17.0 kJ/mol, 18% of their mean size"}, "enthalpy_at_298_K_kJ_per_mol": {"rev-vdW-DF2": 89.7, "r²SCAN-D4": 85.4, "r²SCAN+rVV10": 99.3, "PBE0-D4": 82.4, "range": "16.9 kJ/mol, 19% of their mean size"}, "entropy_at_298_K_and_1_bar_J_per_mol_K": 204, "zero_point_change_kJ_per_mol": -2.5}], "vapour_pressure_over_the_crystal": {"°C": [25, 75, 125], "log10_Pa": {"r²SCAN-D4": [0.7, 2.8, 4.4], "r²SCAN+rVV10": [-1.7, 0.7, 2.6], "PBE0-D4": [1.2, 3.3, 4.8]}, "K_at_which_it_is_133_Pa_(1_Torr)": {"rev-vdW-DF2": 347, "r²SCAN-D4": 330, "r²SCAN+rVV10": 384, "PBE0-D4": 318, "range": "66 K, 19% of their mean size"}}, "parts_of_the_first_static_energy_kJ_per_mol": {"parting_the_rigid_molecules_in_rev-vdW-DF2": 97.0, "their_relaxing_in_the_gas_in_rev-vdW-DF2": -2.3, "the_D4_term_of_r²SCAN-D4": 47.6, "the_D4_term_of_PBE0-D4": 79.5}, "in_rev-vdW-DF2": {"mean_bonds_Å": {"measured": {"Mo–C": 2.209}, "relaxed_crystal": {"Mo–C": 2.221}, "gas": {"Mo–C": 2.223}}, "crystal": {"density_g_per_cm3": 2.072, "short_contacts_between_molecules_Å": {"F···H": 2.39, "F···C": 2.96, "O···H": 2.52, "Mo···O": 4.2}, "lowest_optical_modes_at_Γ_cm-1": "37 48 59 70 82 88 104 109 114 117 131 139", "space_group": "P1", "hall_symbol": "P 1", "cell_Å_and_degrees": [6.411, 6.541, 6.814, 108.125, 97.307, 107.203], "fractional_sites": "Mo 0.1762 0.2132 0.4169; F 0.8556 0.8712 0.5793; F 0.6841 0.8865 0.2884; F 0.9139 0.6934 0.2734; O 0.5063 0.6225 0.8278; O 0.4188 0.9775 0.6620; O 0.8681 0.4223 0.6801; C 0.3882 0.4745 0.6727; C 0.3249 0.0638 0.5746; C 0.9797 0.3415 0.5827; C 0.8920 0.8999 0.3929; C 0.4083 0.3020 0.1969; C 0.2477 0.4145 0.1907; C 0.2890 0.0594 0.1032; C 0.0298 0.2405 0.0935; C 0.0561 0.0222 0.0398; H 0.5893 0.3879 0.2592; H 0.2862 0.5994 0.2475; H 0.3636 0.9270 0.0804; H 0.8720 0.2685 0.0610; H 0.9210 0.8558 0.9630"}, "gas": {"Mo(C5H5)(CF3)(CO)3": {"search": "The learned potential OrbMol-v2 relaxed 24 shaken starts, with any groups turned, and no other isomer tried. DFT relaxed the shape that it has in the crystal's start, and the potential's lowest. They ended within 0.3 kJ/mol. One ring was then turned halfway to its next atom and it was relaxed again, which gained under 0.3 kJ/mol, if anything.", "ligand_atoms_at_bonding_distance": "Mo has 9 C", "dipole_D": 5.82, "symmetry_within_0.3_Å": {"symmetry_number": 1}, "lowest_modes_cm-1": "34 64 71 78 89 97 98 104 117 221 232 236", "structure_Å": "Mo -0.169 0.250 -0.278; F 0.475 -0.617 2.589; F 0.568 -2.371 1.278; F 2.204 -0.912 1.273; O -2.102 -0.557 -2.635; O -2.595 -1.124 1.197; O 1.525 -1.828 -1.940; C -1.388 -0.257 -1.765; C -1.682 -0.656 0.652; C 0.887 -1.095 -1.304; C 0.820 -1.022 1.307; C -0.793 2.488 -0.405; C 0.338 2.295 -1.266; C -0.364 2.269 0.938; C 1.459 1.957 -0.449; C 1.023 1.944 0.906; H -1.792 2.781 -0.717; H 0.348 2.415 -2.347; H -0.980 2.342 1.831; H 2.469 1.752 -0.795; H 1.639 1.705 1.769"}}}, "run_times": ["r²SCAN single point on a molecule, to choose its spin, in VASP (21 atoms): 62 s on 16 vCPUs (AMD EPYC).", "rev-vdW-DF2 relaxation of a crystal and its cell in VASP (21 atoms): 915 s on 16 vCPUs (Intel Xeon).", "rev-vdW-DF2 force constants of a crystal by finite differences in VASP (105 atoms): 6,681 s on 16 vCPUs (AMD EPYC).", "phonons and free energies from the force constants, in Phonopy (21 atoms): 4 s on 4 vCPUs (Intel Xeon).", "single points on a crystal, up to r²SCAN+rVV10, in VASP (21 atoms): 161 s on 16 vCPUs (AMD EPYC).", "single points on a crystal, up to PBE0, in VASP (21 atoms): 2,239 s on 16 vCPUs (AMD EPYC).", "rev-vdW-DF2 single point on a molecule in its crystal's shape, in VASP (21 atoms): 101 s on 16 vCPUs (AMD EPYC).", "a search of a molecule's shapes, with the learned potential OrbMol-v2 (21 atoms): 61 s on 8 vCPUs (AMD EPYC).", "rev-vdW-DF2 relaxation of a molecule in VASP, 3 runs (21 atoms): 896 to 1,529 s each on 16 vCPUs (AMD EPYC).", "rev-vdW-DF2 force constants of a molecule by finite differences in VASP, 2 runs (21 atoms): 1,659 to 1,703 s each on 16 vCPUs (AMD EPYC).", "single points on a molecule, up to r²SCAN+rVV10, in VASP (21 atoms): 247 s on 16 vCPUs (Intel Xeon).", "single points on a molecule, up to PBE0, in VASP (21 atoms): 84 s on 16 vCPUs (AMD EPYC)."]}